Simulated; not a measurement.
{"formula": "SrWO4", "space_group": "I4_1/a", "property": "relaxed structure and ground state", "method": {"name": "PBEsol", "program": "VASP 6.6.1", "in_general": "The crystal is relaxed with density functional theory in VASP, a plane-wave PAW code, using PBEsol, a GGA functional, with spin. DFT starts from a learned potential's guess (PET-MAD or PET-OMat) where that lies near the starting structure, and from the starting structure too where the guess goes far. A few collinear magnetic orders are tried wherever a moment survives, and the relaxation keeps the starting symmetry unless such an order lowers it. All this is at 0 K, for perfectly ordered crystals, without zero-point energy, spin–orbit coupling, a Hubbard U or long-range dispersion forces. VASP gives the energies, forces and stresses, and our own optimiser moves the atoms and the cell, with the stress corrected for the finite cutoff."}, "values": {"volume_Å3_per_atom": 14.44, "density_g_per_cm3": 6.43, "formation_energy_eV_per_atom": -2.712, "band_gap_eV": 4.42, "least_direct_gap_eV": 4.42, "magnetic_order": "none"}, "structure": {"origin_choice": 2, "cell": {"a": 5.409, "c": 11.844}, "sites": [["Sr", "4a", 0, 0.25, 0.125], ["W", "4b", 0, 0.25, 0.625], ["O", "16f", 0.1438, 0.0143, 0.7085]], "relaxed_in": "PBEsol", "starting_structure": "a calculated one from the Materials Project", "before_relaxation": {"space_group": "I4_1/a", "origin_choice": 2, "cell": {"a": 5.44, "c": 11.94}, "sites": [["Sr", "4a", 0, 0.25, 0.125], ["W", "4b", 0, 0.25, 0.625], ["O", "16f", 0.1422, 0.0144, 0.708]]}}, "notes_on_the_results": {"notes": ["Relaxed SrWO₄: space group I4_1/a, 12 atoms in the primitive cell, 14.44 Å³ per atom, 6.43 g/cm³", "Neighbours: Sr has 8 O (4 at 2.56 and 4 at 2.59 Å) [SrO₈ triangular dodecahedron]. W has 4 O at 1.79 Å [WO₄ tetrahedron]. O has 1 W at 1.79 Å and 2 Sr at 2.56 and 2.59 Å. The shortest Sr–W distance is 3.82 Å.", "Formation energy: −2.712 eV per atom, from fcc Sr (space group Fm-3m), bcc W (space group Im-3m) and O₂ molecules.", "Magnetism: no moments survive from a start with parallel spins.", "Band gap (PBEsol): 4.42 eV, direct, at Γ."]}, "run_times": {"this_calculation": ["VASP, PBEsol single point, 2 runs (12 atoms): 29 s (32 k-points, spin-polarised, light settings) and 46 s (128 k-points) on 16 vCPUs.", "The learned potential PET-OMat, finite-difference Hessian to precondition DFT's relaxation (12 atoms): 8 s on 4 vCPUs (Intel Xeon).", "VASP, PBEsol relaxation (12 atoms, 32 k-points, 4 steps): 55 s on 16 vCPUs (AMD EPYC).", "VASP, PBEsol single point with band energies (12 atoms, 75 k-points, bands at 52 k-points): 1.8 min on 16 vCPUs (Intel Xeon).", "Together these used 64 vCPU-minutes."]}}